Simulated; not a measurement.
{"formula": "Ca2Zn2Sn", "space_group": "Cmmm", "property": "Bader charges", "method": {"name": "r²SCAN, with Bader's analysis of the density", "program": "our DFT code", "known_error": "In our tests on over 100 crystals, our DFT code's and VASP's mean charges of an element differed by 0.01 e in the median, and by about 0.3 e at most, in perchlorates, where our DFT code's match a calculation with all the electrons."}, "notes": ["A Bader charge is not an oxidation state: in a salt it's usually smaller, and in an alloy it also counts how the atoms share the space.", "Our own script averages the atoms' charges, and gives any maximum of the density on a bond between two like atoms of a non-metal or metalloid to those atoms.", "Electrons between the atoms, as in an electride, count as an atom's unless the density has a maximum there.", "The values leave out spin–orbit coupling."], "structure": {"cell": {"a": 4.569, "b": 13.943, "c": 3.702}, "sites": [["Ca", "4i", 0, 0.1207, 0], ["Zn", "4j", 0, 0.2938, 0.5], ["Sn", "2c", 0.5, 0, 0.5]], "relaxed_in": "r²SCAN", "starting_structure": "a calculated one from the Alexandria database"}, "values": {"mean_charges_e": {"Ca": 1.33, "Zn": -0.65, "Sn": -1.37}, "mean_basin_volumes_Å3": {"Ca": 14.8, "Zn": 24.1, "Sn": 40.2}}, "ground_state": {"method": "r²SCAN", "program": "our DFT code", "energy_above_hull_meV_per_atom": 65, "magnetic_order": "none"}, "run_times": {"this_property": ["Our DFT code, r²SCAN single point with Bader charges (5 atoms, 756 k-points): 16 s on 4 vCPUs (AMD EPYC)."]}}